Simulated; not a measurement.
{"material": "amorphous Bi₆₉La₂₂Ti₉ oxide", "family": "optical oxide films and glasses", "design": {"base": "Bi", "second": "Ti", "second_percent": 9, "third": "La", "third_percent": 22, "fourth": null, "fourth_percent": 0}, "nominal_atomic_percent": {"Bi": 27.11, "La": 8.64, "O": 60.71, "Ti": 3.54}, "method": "One cell of this glass, which learned potentials quenched from the melt and DFT then relaxed. One cell's values scatter about the glass's. Springs kept the hot anions from pairing. So fast a quench leaves more disorder than a real glass has, and the composition may really crystallise or unmix. VASP then calculated the cells in r²SCAN+rVV10 at one k-point, without spin. A cell counts as relaxed if no force is over 0.15 eV/Å. A learned potential proposes how the ions follow a strain or a field, and directions in which it slides are pinned. That can leave one cell's modulus a fifth too high. The moduli are Voigt's averages, an upper bound. Neighbours are counted within 1.32 times the cation's usual distance to its three nearest anions, and their means are over the cations. The mean bond length averages each kind of bond's median. The formation energy is from the elements' crystals and molecules, whose runs had their own cutoff and k-meshes, with no correction. ε∞ and the Born charges are plain r²SCAN's. ε∞ and the Born charges are from our DFT code, by perturbation theory on a 3×3×3 mesh, and the ions' part of κ from its r²SCAN+rVV10 forces at one k-point. For the charges and the ions' part, our DFT code first relaxed each cell's atoms and volume again, in r²SCAN+rVV10. ε∞, the other values and any relaxed structure shown are of the cells as VASP had relaxed them. The spectrum is VASP's r²SCAN+U, with a U of 3 eV on La's 4f shell, in Dudarev's form. It is of independent electrons on a 2×2×2 mesh, with the empty bands raised by HSE06's shift from r²SCAN+U's levels. Tauc's line is fitted where α is 30,000 to 200,000 per cm, and no gap is given where it ends well below the cells' lowest transitions. The index is at 633 nm, from our DFT code's ε∞, with that spectrum's dispersion.", "check_against_measurements": {"summary": "Against measurements on dense films and bulk glasses of oxides and oxynitrides, this method's mean error, and its root-mean-square error in a change, were: density 1% low and 5% (45 cases); Young's modulus 18% low and 21% (29 cases); index 1% high and 3% (34 cases); dielectric constant κ 3% low and 37% (76 cases); Tauc gap 13% low and 23% (31 cases, and 1 with no value). Over amorphous materials of all sorts, they were 1% high and 2% for 50 bond lengths, and 1% high and 13% for 53 coordination numbers. No formation energy or thermal conductivity was compared. Those cases had ε∞, the Born charges and the forces from VASP, so the index and κ with our DFT code's haven't been compared with measurements. Those cases had no U on La, so the Tauc gap and the index with it haven't been compared with measurements.", "properties": {"density": {"bar": "met", "least_change_taken_as_resolved": "12%"}, "Young's modulus": {"bar": "missed, with an error in a change of 21% (23% among films), against a bar of 11% and 64% for predicting no change", "least_change_taken_as_resolved": "26%"}, "refractive index": {"bar": "missed, with an error in a change of 4.1% among films, against a bar of 3.5% and 19% for predicting no change", "least_change_taken_as_resolved": "7%"}, "dielectric constant κ": {"bar": "missed, with an error in a change of 37% (45% among films), against a bar of 15% and 90% for predicting no change", "least_change_taken_as_resolved": "57%"}, "Tauc gap": {"bar": "missed, with an error in a change of 23%, against a bar of 9% and 39% for predicting no change", "least_change_taken_as_resolved": "26%"}, "mean bond length": {"bar": "missed, with an error in a change of 2.7% among films, against a bar of 2% and 22% for predicting no change", "least_change_taken_as_resolved": "4%"}, "mean coordination number": {"bar": "missed, with an error in a change of 13% (15% among films), against a bar of 10% and 69% for predicting no change", "least_change_taken_as_resolved": "17%"}}}, "atoms_in_the_cell": {"Bi": 27, "La": 9, "O": 60, "Ti": 3}, "density_g_per_cm3": 7.462, "youngs_modulus_gpa": null, "mean_coordination": 5.179, "mean_bond_length_angstrom": 2.289, "formation_energy_ev_per_atom": -2.004, "static_dielectric_constant": 24.252, "refractive_index": 2.292, "tauc_gap_ev": 3.199, "bulk_modulus_gpa": null, "shear_modulus_gpa": null, "electronic_dielectric_constant": 4.9, "hse06_gap_between_levels_at_gamma_ev": 3.132, "failures": [], "structure_from_the_learned_potential": {"cubic_cell_side_angstrom": 12.254, "positions_angstrom": {"Bi": [[12.198, 10.697, 6.003], [8.821, 3.462, 9.634], [11.859, 7.662, 11.863], [11.114, 1.895, 6.351], [2.525, 3.652, 6.033], [5.727, 2.777, 7.273], [10.39, 7.236, 5.317], [0.22, 1.637, 9.706], [5.302, 1.02, 4.26], [8.175, 8.46, 11.174], [8.092, 4.237, 5.219], [6.952, 3.371, 1.383], [3.945, 8.114, 9.679], [8.987, 11.886, 9.51], [11.862, 4.227, 11.756], [0.789, 10.132, 2.366], [2.719, 0.261, 7.738], [1.233, 6.484, 3.249], [4.63, 5.539, 3.669], [5.545, 1.901, 10.569], [7.46, 11.956, 0.994], [0.82, 8.251, 8.346], [1.913, 1.135, 3.266], [3.365, 8.501, 5.173], [9.222, 10.974, 4.258], [3.83, 11.986, 1.032], [7.147, 7.948, 4.758]], "La": [[2.929, 4.025, 0.914], [9.645, 5.831, 1.918], [1.38, 10.983, 11.306], [2.947, 4.632, 9.397], [6.045, 5.809, 11.54], [4.371, 8.453, 1.395], [6.249, 10.544, 7.167], [10.924, 0.917, 0.481], [6.492, 6.353, 7.737]], "O": [[2.961, 6.174, 2.126], [6.971, 3.374, 10.87], [8.167, 1.529, 9.051], [8.837, 11.867, 11.616], [11.026, 5.166, 3.812], [6.572, 5.825, 5.019], [10.376, 2.583, 10.881], [3.038, 2.311, 7.699], [4.227, 3.425, 11.136], [0.906, 12.12, 1.385], [9.769, 7.382, 12.165], [8.004, 0.69, 3.913], [10.922, 2.909, 2.048], [7.319, 4.137, 7.599], [3.009, 6.442, 5.049], [11.43, 5.046, 9.821], [3.945, 7.423, 11.608], [0.381, 2.74, 5.139], [8.042, 4.92, 0.526], [10.797, 9.328, 4.897], [10.478, 3.9, 7.348], [2.183, 8.592, 3.36], [10.481, 12.013, 5.617], [4.446, 4.431, 7.057], [2.574, 9.991, 1.003], [8.205, 3.746, 3.101], [1.618, 4.859, 11.357], [1.136, 4.213, 7.828], [7.209, 10.898, 9.191], [0.616, 2.329, 11.714], [2.357, 6.914, 8.836], [5.121, 7.562, 3.463], [3.529, 11.914, 3.128], [11.962, 9.657, 0.018], [4.872, 5.979, 9.436], [6.364, 2.867, 5.261], [3.295, 1.929, 1.772], [1.74, 8.905, 6.597], [10.356, 0.305, 2.69], [5.928, 0.932, 0.167], [12.038, 6.903, 1.546], [11.695, 12.194, 10.582], [1.154, 4.077, 2.819], [5.285, 0.132, 6.107], [6.713, 7.91, 0.264], [2.201, 9.457, 9.79], [8.536, 1.661, 1.284], [8.526, 7.24, 6.378], [5.468, 10.663, 1.336], [0.747, 0.402, 7.134], [5.702, 8.283, 6.618], [7.504, 6.959, 9.89], [8.983, 7.172, 3.613], [10.104, 2.585, 4.601], [2.137, 0.541, 9.76], [5.236, 4.989, 1.457], [0.99, 11.263, 4.304], [7.88, 10.37, 5.77], [3.438, 1.974, 4.819], [11.823, 6.662, 7.353]], "Ti": [[11.751, 4.979, 8.04], [9.273, 1.703, 3.104], [11.76, 3.573, 3.544]]}}, "structure_relaxed_by_dft": {"cubic_cell_side_angstrom": 12.118, "positions_angstrom": {"Bi": [[12.049, 10.569, 6.004], [8.711, 3.518, 9.443], [11.817, 7.586, 11.751], [10.927, 1.813, 6.39], [2.45, 3.658, 5.964], [5.659, 2.702, 7.176], [10.302, 7.163, 5.193], [0.395, 1.706, 9.66], [5.233, 1.019, 4.183], [8.164, 8.357, 10.942], [8.07, 4.206, 5.142], [6.844, 3.28, 1.276], [3.919, 8.024, 9.54], [9.004, 11.782, 9.359], [11.648, 4.204, 11.633], [0.737, 10.005, 2.348], [2.723, 0.286, 7.61], [1.225, 6.408, 3.299], [4.584, 5.413, 3.635], [5.44, 1.786, 10.428], [7.428, 11.74, 0.997], [0.768, 8.18, 8.265], [1.838, 1.084, 3.33], [3.376, 8.467, 5.103], [9.146, 10.823, 4.14], [3.805, 11.918, 1.07], [7.058, 7.9, 4.629]], "La": [[2.831, 3.937, 0.89], [9.531, 5.737, 1.861], [1.381, 10.868, 11.179], [2.903, 4.562, 9.263], [6.004, 5.757, 11.368], [4.29, 8.353, 1.358], [6.232, 10.439, 7.112], [10.844, 0.891, 0.481], [6.397, 6.263, 7.566]], "O": [[2.906, 6.056, 2.102], [6.828, 3.293, 10.762], [8.107, 1.537, 8.895], [8.845, 11.71, 11.46], [10.835, 5.093, 3.887], [6.491, 5.763, 4.905], [10.421, 2.603, 10.626], [2.963, 2.362, 7.698], [4.091, 3.307, 10.995], [0.923, 12.017, 1.406], [9.723, 7.254, 11.984], [7.802, 0.628, 3.719], [10.765, 2.898, 2.063], [7.294, 4.053, 7.517], [2.982, 6.389, 5.026], [11.223, 5.234, 9.747], [3.858, 7.274, 11.467], [0.338, 2.654, 5.163], [7.987, 4.835, 0.433], [10.762, 9.275, 4.714], [10.223, 3.847, 7.428], [2.157, 8.484, 3.282], [10.311, 11.895, 5.584], [4.416, 4.41, 6.91], [2.514, 9.866, 0.955], [8.125, 3.671, 3.021], [1.542, 4.811, 11.176], [1.018, 4.199, 7.756], [7.194, 10.754, 9.135], [0.672, 2.318, 11.751], [2.325, 6.84, 8.674], [5.034, 7.47, 3.422], [3.474, 11.731, 3.179], [11.779, 9.607, 0.106], [4.812, 5.928, 9.279], [6.322, 2.83, 5.167], [3.372, 1.928, 1.89], [1.723, 8.869, 6.52], [10.243, 0.29, 2.696], [5.869, 0.878, 0.207], [11.916, 6.789, 1.577], [11.619, 12.092, 10.411], [1.122, 4.014, 2.898], [5.299, 0.198, 6.103], [6.651, 7.87, 0.171], [2.143, 9.346, 9.668], [8.475, 1.622, 1.205], [8.416, 7.12, 6.25], [5.425, 10.543, 1.399], [0.683, 0.422, 7.155], [5.576, 8.223, 6.505], [7.462, 6.819, 9.683], [8.859, 7.145, 3.482], [9.913, 2.523, 4.614], [2.296, 0.486, 9.702], [5.191, 4.93, 1.42], [1.004, 11.191, 4.335], [7.856, 10.183, 5.723], [3.344, 1.896, 4.913], [11.608, 6.628, 7.187]], "Ti": [[11.524, 4.993, 7.991], [9.121, 1.702, 3.052], [11.594, 3.509, 3.585]]}}, "notes_on_the_results": {"why_null": "Values of youngs_modulus_gpa, bulk_modulus_gpa and shear_modulus_gpa that aren't known to be sound are left out."}, "run_times": ["r²SCAN response to a field in our DFT code, 8 runs (97 to 99 atoms): 44 to 62 s each on one H100.", "r²SCAN+rVV10 relaxation in our DFT code, 4 runs (97 to 99 atoms): 128 to 245 s each on 8 vCPUs (AMD EPYC, Intel Xeon).", "r²SCAN+rVV10 force constants in our DFT code, along moves proposed by the learned potential PET-MAD-S 1.6, 4 runs (97 to 99 atoms): 176 to 623 s each on 8 vCPUs (AMD EPYC, Intel Xeon)."]}